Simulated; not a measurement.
{"formula": "TaMoFe", "space_group": "P4/nmm", "property": "orbital make-up of the electronic states", "method": {"name": "r²SCAN, with Löwdin's projections of the states", "program": "our DFT code", "known_error": "In our tests on 61 crystals, our DFT code and VASP agreed within 0.05 eV on a centre and 1 point on a share nine times in ten, but another choice of orbitals often changes a share by 10 to 60% of itself, and typically moves a centre by 0.1 eV, or by 0.3 for an early metal's d and 0.7 for a metal's p."}, "notes": ["Our DFT code projects the states on free atoms' orbitals, made orthogonal by Löwdin's method, and our own script averages over energy, so counts and shares are approximate.", "A shell's centre is the mean energy of the middle 80% of its filled states, over all its element's atoms, and its marks are the means around their 10% and 90% points. Its count includes its share of the bonds, so a formally empty shell has one too.", "Energies are from the Fermi level, and states are counted down to −12 eV, or −17 for Ta 5d and Mo 4d. A shell may have gaps between its marks, so its centre is a mean and needn't be a level. Weight in a distant band can pull a mark far out, and the centre too.", "Densities of states are of both spins, and are converged to about 5%, except beside narrow peaks and in dips. Those at the Fermi level are averaged over about 0.1 eV, so beside a steep edge they take in its tail.", "The rest of the states lies in shells that aren't named, such as most elements' outer s, or in no orbital, as between the atoms. Most metals' empty p shells aren't projected on, so their neighbours' counts and shares take in part of that weight.", "These states are calculated without spin–orbit coupling, which would split Ta 5d.", "The remaining notes are on the crystal's structure and ground state.", "r²SCAN puts the magnetic metals Cr, Fe and Co too low in energy beside many of their compounds, so one that has been made can seem unstable, most of all where that element is among its competing phases.", "r²SCAN can give a metal moments that are too large, or that the real one lacks, and can choose the wrong order."], "structure": {"origin_choice": 2, "cell": {"a": 3.136, "c": 9.17}, "sites": [["Ta", "2c", 0.25, 0.25, 0.2322], ["Mo", "2c", 0.25, 0.25, 0.583], ["Fe", "2c", 0.25, 0.25, 0.9266]], "relaxed_in": "r²SCAN", "starting_structure": "a calculated one from the Alexandria database"}, "values": {"filled_shells": {"Ta 5d": {"electrons_per_atom": 4.0, "centre_eV": -2.52, "lower_mark_eV": -4.5, "upper_mark_eV": -0.7}, "Mo 4d": {"electrons_per_atom": 5.2, "centre_eV": -2.54, "lower_mark_eV": -4.4, "upper_mark_eV": -0.8}, "Fe 3d": {"electrons_per_atom": 6.7, "centre_eV": -2.35, "lower_mark_eV": -4.1, "upper_mark_eV": -0.8}}, "states_at_the_fermi_level_per_eV_per_atom": 0.53, "mean_states_per_eV_per_atom_in_ranges_from_the_fermi_level": {"−1.5 to 0 eV": 1.06, "−0.3 to 0 eV": 0.56, "0 to 0.3 eV": 0.41, "0 to 1.5 eV": 0.65}, "shares_at_the_fermi_level_percent": {"Ta 5d": 30, "Fe 3d": 28, "Mo 4d": 22, "the rest": 20}, "states_at_the_fermi_level_per_eV_per_atom_of_its_element": {"Ta 5d": 0.47, "Mo 4d": 0.34, "Fe 3d": 0.45}}, "ground_state": {"method": "r²SCAN", "program": "our DFT code", "energy_above_hull_meV_per_atom": 56, "magnetic_order": "antiferromagnetic"}, "notes_on_the_results": {"notes": ["Within 1.5 eV of the Fermi level the density of states, per eV and atom and averaged over about 0.1 eV, is highest (1.44) at the lower end of that range. Within 1.5 eV of the Fermi level it is lowest (0.36) at +0.20 eV."]}, "run_times": {"this_property": ["Our DFT code, r²SCAN single point with density of states (12 atoms, 363 k-points, 1,764-point k-mesh for the density of states, spin-polarised): 93 s on 16 vCPUs (Intel Xeon)."]}}